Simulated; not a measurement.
{"material": "amorphous Ge₃₀Nb₂₆Ta₂₄Hf₂₀ oxide", "nominal_atomic_percent": {"Ge": 9.23, "Hf": 6.15, "Nb": 8.0, "O": 69.23, "Ta": 7.38}, "how_its_cells_were_made": "The learned potential PET-MAD-S 1.6 cooled 6 melts of about 101 atoms (starting temperature 3300 to 3700 K) at 73 to 81 K/ps, with its pressure corrected to DFT's, to 45% of their starting temperature, and then to 300 K in a few ps. VASP, in r²SCAN+rVV10 without spin, then relaxed each glass's atoms and volume at 0 K. Springs kept the hot anions from pairing. So fast a quench leaves more disorder than a real glass has, and the composition may really crystallise or unmix.", "cell": "Number 2 of 6. One cell's values scatter about the glass's.", "atoms_in_the_cell": {"Ge": 9, "Hf": 6, "Nb": 9, "O": 70, "Ta": 7}, "structure": {"method": "A learned potential's quench, last relaxed in r²SCAN+rVV10 by our DFT code.", "cubic_cell_side_angstrom": 11.217, "positions_angstrom": {"Ge": [[7.85, 9.39, 5.14], [0.8, 8.31, 9.45], [1.04, 5.01, 8.97], [6.15, 9.22, 1.41], [7.76, 6.57, 1.62], [0.47, 1.07, 5.88], [0.47, 0.44, 9.07], [8.76, 0.39, 10.12], [7.38, 5.93, 7.03]], "Hf": [[3.91, 1.6, 6.33], [8.67, 8.74, 8.42], [11.16, 9.28, 6.13], [9.21, 3.65, 6.35], [4.39, 10.47, 4.16], [9.35, 6.47, 4.31]], "Nb": [[5.84, 4.14, 11.01], [3.11, 2.24, 9.89], [3.31, 7.62, 5.62], [6.49, 2.17, 8.3], [10.96, 4.23, 1.88], [7.68, 3.22, 3.03], [5.26, 9.87, 7.43], [3.38, 9.79, 10.56], [5.15, 4.44, 5.41]], "O": [[5.53, 2.78, 6.47], [7.22, 1.04, 9.6], [3.63, 0.59, 10.44], [3.96, 3.13, 0.23], [7.53, 1.4, 2.7], [5.47, 10.3, 2.55], [10.59, 11.04, 2.17], [7.5, 7.58, 7.23], [10.9, 2.57, 6.22], [10.03, 0.97, 9.04], [2.47, 8.2, 10.2], [4.58, 5.54, 0.29], [3.91, 10.82, 6.11], [1.81, 1.32, 2.41], [8.45, 10.4, 3.84], [11.09, 7.96, 10.92], [2.34, 10.26, 0.95], [10.79, 8.76, 8.14], [6.8, 9.67, 8.35], [5.85, 5.16, 7.14], [8.89, 6.99, 9.54], [10.65, 4.44, 9.35], [2.32, 4.42, 10.04], [10.59, 5.12, 5.56], [8.08, 2.41, 7.39], [8.55, 2.95, 4.63], [2.4, 10.41, 3.79], [8.93, 9.9, 9.98], [1.0, 3.6, 3.82], [7.42, 5.72, 0.12], [1.02, 6.71, 8.65], [3.93, 9.94, 8.75], [3.1, 2.13, 8.03], [7.45, 3.92, 9.79], [9.59, 3.1, 2.2], [2.0, 1.67, 5.32], [3.93, 8.49, 4.18], [6.35, 7.56, 1.9], [8.1, 5.32, 2.83], [10.53, 7.86, 5.01], [3.35, 3.66, 5.32], [1.46, 4.31, 7.42], [1.82, 8.63, 6.21], [4.17, 1.39, 4.08], [7.74, 9.89, 1.14], [0.64, 8.66, 2.38], [1.25, 1.76, 9.89], [6.54, 3.39, 1.25], [8.67, 5.04, 7.9], [0.76, 0.11, 7.35], [5.15, 3.1, 9.41], [1.14, 10.17, 9.73], [5.47, 0.7, 7.66], [8.04, 5.31, 5.5], [10.91, 5.86, 2.95], [3.3, 4.05, 2.52], [6.2, 9.95, 5.49], [11.14, 10.95, 4.92], [7.87, 7.79, 4.46], [1.19, 3.53, 1.01], [10.1, 5.3, 0.48], [6.06, 3.84, 3.89], [8.95, 1.02, 0.49], [4.51, 6.09, 5.05], [8.99, 9.64, 6.5], [1.96, 6.12, 5.24], [9.24, 7.51, 1.89], [5.03, 9.24, 0.06], [4.54, 8.1, 6.94], [1.57, 6.15, 1.12]], "Ta": [[8.7, 11.2, 2.13], [8.96, 5.21, 9.94], [2.67, 2.51, 3.49], [2.87, 4.77, 0.78], [11.15, 7.28, 1.42], [1.25, 10.59, 2.4], [1.17, 4.54, 5.56]]}}, "density": {"method": "The volume that VASP's r²SCAN+rVV10 gave after the learned potential's quench.", "known_error": "It was 4% from the measured density (root mean square) in 45 oxide glasses and dense films.", "g_per_cm3": 5.82}, "thermal_conductivity": {"method": "Calculated by the harmonic theory of Allen and Feldman, in r²SCAN+rVV10 without spin, by our plane-wave PAW DFT code. That relaxed the cell's atoms again at its volume, to 0.003 eV/Å, and found its force constants by perturbation theory, at 500 eV and Γ. They were interpolated to 4×4×4 wavevectors, with the long-ranged forces of the Born charges. A mode's diffusivity sums its couplings to the others by the heat flux, and we gave that sum's delta function a Gaussian's standard deviation of 1.1 meV, which is four spacings of the lower half of the modes. The modes have Bose–Einstein statistics, and the structure is frozen at every temperature. Anharmonicity, the long free paths of sound waves, any electrons' heat and a film's interfaces are left out.", "known_error": "It usually reads low, and it failed its check on films. For about 55 bulk oxide glasses at room temperature, it gave a median 0.8 of the measured value, and 0.65 to 1.1 for eight in ten. About a quarter of those were measured as diffusivities, which we multiplied by our own heat capacities. For 19 oxide and nitride films the median was 0.8 too, but that range was 0.5 to 1.6, and it predicted the changes between one laboratory's films no better than assuming none. In–Zn and In–Ga–Zn oxides read 0.45 to 0.75, and no oxide of Hf or Zr could be checked. Other temperatures are nearly unchecked, and the cold values can be much lower still, as Si₃N₄'s was at 100 K.", "at_300_k_w_per_m_k": 0.695, "along_x_y_and_z_at_300_k_w_per_m_k": [0.712, 0.677, 0.696], "by_temperature_w_per_m_k": {"100 K": 0.377, "150 K": 0.502, "200 K": 0.587, "250 K": 0.649, "300 K": 0.695, "400 K": 0.756, "500 K": 0.793, "600 K": 0.816}}, "dielectric_response": {"method": "Perturbation theory in r²SCAN+rVV10 by our DFT code, on a shifted 2×2×2 mesh, with the ions' part from the harmonic modes at Γ. One soft mode can dominate that part in a cell.", "known_error": "These weren't themselves checked against measurements. In 356 oxide cells both constants were a median 2% above those of a method in VASP, whose static constant erred by about 25% against measured oxides. That one was 1.6 to 1.8 times too high for five of nine films with much La or Zr, and only 0.4 to 0.6 of the four highest measured constants, those of Nb₂O₅, SrTa₂O₆, LaLuO₃ and a bismuth borate.", "electronic_dielectric_constant": 3.98, "static_dielectric_constant": 16.0, "mean_born_charges_e": {"Ge": 3.81, "Hf": 5.16, "Nb": 6.08, "O": -2.32, "Ta": 6.07}}, "run_times": ["r²SCAN+rVV10 relaxation, perturbation theory with a field and Allen–Feldman sums in our DFT code (101 atoms): 678 s on 16 vCPUs (AMD EPYC)."]}